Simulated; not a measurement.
{"property": "core-level binding energies and their shifts (XPS)", "molecule": "Hf(MeCp)2Me(OMe)", "molecule_name": "methoxo(methyl)bis(methylcyclopentadienyl)hafnium", "structure_from": "One conformer of a single free molecule, which r²SCAN+rVV10 in our DFT code relaxed from the learned potential OrbMol's. Some such vapours are largely dimers, and some of these compounds may never have been made.", "series": ["Core levels of compounds of Hf, as free molecules, changing the ligands"], "definition": "A binding energy is the energy that takes one electron out of that atom's core shell, with the other electrons relaxed and the nuclei held, as in the main line of an X-ray photoelectron spectrum (XPS). It counts from the vacuum level. A shift is this line less the other, so that a positive one is a higher binding energy. Its initial-state part is the change in the depth of the shell's Kohn–Sham level without a hole, and its final-state part is the rest, which is negative where the hole is better screened. Satellites, multiplets and vibrations are left out.", "method": "Plane-wave PAW DFT in VASP 6.6.1, in r²SCAN, HSE06, RPBE and PBEsol, all on that one structure, with a cutoff of 450 eV, real-space projectors, Gaussian smearing of 0.05 eV and a cube 19 Å wide, with the Coulomb kernel cut off. The PAW files are Hf_sv_GW, C, H and O. Each energy is the difference of two self-consistent total energies, with and without the hole (ΔSCF). The hole is spherical and has no spin, and the rest of the core is frozen. The runs have no spin. The electron leaves the molecule. With a hole the bands' fillings are held, with few or no empty bands, so VASP's warnings of too few bands and of their order are expected. The energy is minimised until a step gains under 3 meV, or for at most 40 steps (twice, if those still gain over 30), in PBEsol from the ground state's orbitals, and then in each other functional from the last one's. That aims at the state which grows out of the ground state, though where the hole pulls an empty level down, electrons can drift into it. Charges are Bader's, from critic2, and count the hole's own. They're only a rough guide to a shift, since a hole makes its atom's basin swell, and the border between two atoms of one element moves easily.", "scale": "The calculation gives only differences, so each functional is made to match one measured line of each element, which no shift depends on: Hf 4f7/2 at 14.2 eV from the Fermi level in hafnium (as given by the X-Ray Data Booklet), with HSE06 made to match r²SCAN on HfCl4 gas instead; C 1s at 290.84 eV in CH4 gas (as given by Wang and Chong, 2025); O 1s at 539.9 eV in H2O gas (as given by Ozaki et al., 2016). ", "known_errors": "Our lab check was on free molecules. r²SCAN missed 90 measured shifts between two gases or two atoms of one by 0.14 eV on average, or 7% of their mean size (HSE06 by 0.16 eV, RPBE by 0.21 eV and PBEsol by 0.17 eV), and by 0.8 at most, and had the right sign in 86 of the 86 of 0.2 eV or more. That met our own marks. It didn't cover all of this molecule's elements. A transition metal's own line in a compound is less sure: r²SCAN missed 6 measured shifts of Ti, Cr, Fe and Co between gases by 0.45 eV on average, or 18% (HSE06 by 0.30 eV). The scale of Hf is set in a metallic crystal, and carries over to other materials less well. On such scales r²SCAN's binding energies of gases were off from measurements by -0.1 to +0.1 eV for Sn, -1.2 to -0.3 eV for Ti, -1.1 to -0.3 eV for Cr, +0.3 to +0.4 eV for Fe and +0.2 to +0.9 eV for Co (at most 0.3%), and no other element was tested. A distance between such a line and another element's has that error too, and shifts between like compounds should be surer. On the molecules by which we chose the PAW files, r²SCAN's shifts differed on average from those of all-electron PySCF, whose whole core relaxes, by 0.04 eV for Hf (2%; 3 molecules; 0.25 eV in the final-state part alone), 0.05 eV for C (1%; 10 molecules; 0.03 eV in the final-state part alone) and 0.03 eV for O (2%; 8 molecules; 0.05 eV in the final-state part alone). A line also depends on its structure: bonds 0.02 Å shorter moved one molecule's Hf 4f by 0.22 eV.", "lines": [{"line": "Hf 4f7/2", "atom": "Hf1", "which_is": "Hf bonded to O and 11 C", "atoms_like_it_with_itself": 1, "bond_lengths_ang": {"O": [1.93], "C": "2.26 to 2.55"}, "binding_energy_eV": {"r²SCAN": 20.83, "HSE06": 20.69, "RPBE": 20.62, "PBEsol": 20.62}, "shifts": [{"from": "free HfCl4's Hf bonded to 4 Cl", "eV": {"r²SCAN": -3.44, "HSE06": -3.58, "RPBE": -3.3, "PBEsol": -3.27}, "initial-state_part_in_r²SCAN_eV": -2.89, "final-state_part_in_r²SCAN_eV": -0.55}], "in_r²SCAN": {"bader_charge_without_and_with_the_hole_e": [2.21, 2.12]}}, {"line": "C 1s", "atom": "C2", "which_is": "C bonded to H, 2 C and Hf", "atoms_like_it_with_itself": 4, "bond_lengths_ang": {"H": [1.08], "C": [1.42, 1.42], "Hf": [2.5]}, "binding_energy_eV": {"r²SCAN": 289.75, "HSE06": 289.83, "RPBE": 289.68, "PBEsol": 289.86}, "shifts": [{"from": "free CH4's C bonded to 4 H", "eV": {"r²SCAN": -1.09, "HSE06": -1.01, "RPBE": -1.16, "PBEsol": -0.98}, "initial-state_part_in_r²SCAN_eV": 0.64, "final-state_part_in_r²SCAN_eV": -1.73}], "in_r²SCAN": {"bader_charge_without_and_with_the_hole_e": [-0.2, -1.28], "range_of_the_like_atoms'_initial-state_shifts_from_this_one_eV": [-0.15, 0.11]}}, {"line": "C 1s", "atom": "C3", "which_is": "C bonded to 3 C and Hf", "atoms_like_it_with_itself": 2, "bond_lengths_ang": {"C": [1.41, 1.42, 1.49], "Hf": [2.55]}, "binding_energy_eV": {"r²SCAN": 289.98, "HSE06": 290.07, "RPBE": 289.88, "PBEsol": 290.1}, "shifts": [{"from": "free CH4's C bonded to 4 H", "eV": {"r²SCAN": -0.86, "HSE06": -0.77, "RPBE": -0.96, "PBEsol": -0.74}, "initial-state_part_in_r²SCAN_eV": 0.9, "final-state_part_in_r²SCAN_eV": -1.76}], "in_r²SCAN": {"bader_charge_without_and_with_the_hole_e": [-0.17, -1.25]}}, {"line": "C 1s", "atom": "C4", "which_is": "C bonded to 3 H and C", "atoms_like_it_with_itself": 2, "bond_lengths_ang": {"H": [1.09, 1.09, 1.09], "C": [1.49]}, "binding_energy_eV": {"r²SCAN": 290.45, "HSE06": 290.46, "RPBE": 290.38, "PBEsol": 290.45}, "shifts": [{"from": "free CH4's C bonded to 4 H", "eV": {"r²SCAN": -0.39, "HSE06": -0.38, "RPBE": -0.46, "PBEsol": -0.39}, "initial-state_part_in_r²SCAN_eV": 0.45, "final-state_part_in_r²SCAN_eV": -0.84}], "in_r²SCAN": {"bader_charge_without_and_with_the_hole_e": [0.08, -1.12], "range_of_the_like_atoms'_initial-state_shifts_from_this_one_eV": [0.0, 0.09]}}, {"line": "C 1s", "atom": "C5", "which_is": "C bonded to H, 2 C and Hf", "atoms_like_it_with_itself": 4, "bond_lengths_ang": {"H": [1.08], "C": [1.41, 1.42], "Hf": [2.53]}, "binding_energy_eV": {"r²SCAN": 289.8, "HSE06": 289.88, "RPBE": 289.71, "PBEsol": 289.88}, "shifts": [{"from": "free CH4's C bonded to 4 H", "eV": {"r²SCAN": -1.04, "HSE06": -0.96, "RPBE": -1.13, "PBEsol": -0.96}, "initial-state_part_in_r²SCAN_eV": 0.66, "final-state_part_in_r²SCAN_eV": -1.7}], "in_r²SCAN": {"bader_charge_without_and_with_the_hole_e": [-0.22, -1.29], "range_of_the_like_atoms'_initial-state_shifts_from_this_one_eV": [0.0, 0.14]}}, {"line": "C 1s", "atom": "C6", "which_is": "C bonded to 3 H and Hf", "atoms_like_it_with_itself": 1, "bond_lengths_ang": {"H": [1.09, 1.09, 1.1], "Hf": [2.26]}, "binding_energy_eV": {"r²SCAN": 288.18, "HSE06": 288.21, "RPBE": 288.16, "PBEsol": 288.31}, "shifts": [{"from": "free CH4's C bonded to 4 H", "eV": {"r²SCAN": -2.66, "HSE06": -2.63, "RPBE": -2.68, "PBEsol": -2.53}, "initial-state_part_in_r²SCAN_eV": -1.13, "final-state_part_in_r²SCAN_eV": -1.53}], "in_r²SCAN": {"bader_charge_without_and_with_the_hole_e": [-0.43, -1.2]}}, {"line": "C 1s", "atom": "C7", "which_is": "C bonded to 3 H and O", "atoms_like_it_with_itself": 1, "bond_lengths_ang": {"H": [1.1, 1.1, 1.1], "O": [1.39]}, "binding_energy_eV": {"r²SCAN": 291.73, "HSE06": 291.71, "RPBE": 291.62, "PBEsol": 291.71}, "shifts": [{"from": "free CH4's C bonded to 4 H", "eV": {"r²SCAN": 0.89, "HSE06": 0.87, "RPBE": 0.78, "PBEsol": 0.87}, "initial-state_part_in_r²SCAN_eV": 1.65, "final-state_part_in_r²SCAN_eV": -0.76}], "in_r²SCAN": {"bader_charge_without_and_with_the_hole_e": [0.57, -0.53]}}, {"line": "O 1s", "atom": "O8", "which_is": "O bonded to C and Hf", "atoms_like_it_with_itself": 1, "bond_lengths_ang": {"C": [1.39], "Hf": [1.93]}, "binding_energy_eV": {"r²SCAN": 536.44, "HSE06": 536.35, "RPBE": 536.34, "PBEsol": 536.62}, "shifts": [{"from": "free H2O's O bonded to 2 H", "eV": {"r²SCAN": -3.46, "HSE06": -3.55, "RPBE": -3.56, "PBEsol": -3.28}, "initial-state_part_in_r²SCAN_eV": -0.83, "final-state_part_in_r²SCAN_eV": -2.63}], "in_r²SCAN": {"bader_charge_without_and_with_the_hole_e": [-1.22, -0.71]}}], "agreement_of_the_functionals": {"shifts_whose_sign_they_agree_on": 8, "shifts_whose_sign_they_disagree_on": 0, "their_mean_span": "0.19 eV, or 11% of the shifts' mean size"}, "structure": {"about": "In Å. The atoms with lines are numbered.", "atoms": ["Hf1 0.00 0.00 0.00", "C2 -1.47 -0.96 -1.78", "C3 -2.05 -1.41 -0.57", "C4 -3.39 -1.03 -0.03", "C5 0.01 -2.40 -0.81", "C6 1.36 -0.95 1.53", "C7 -1.96 1.74 1.92", "O8 -1.27 0.74 1.26", "C -1.12 -2.27 0.05", "C -0.22 -1.61 -1.94", "H -1.94 -0.29 -2.48", "H -3.38 -0.98 1.06", "H -4.15 -1.76 -0.33", "H -3.70 -0.06 -0.40", "H -1.24 -2.75 1.01", "H 0.89 -2.99 -0.60", "H 0.46 -1.48 -2.78", "C 0.27 2.40 -0.73", "C 1.25 2.21 0.27", "C 1.30 2.86 1.62", "C 2.18 1.27 -0.23", "C 1.77 0.88 -1.53", "C 0.58 1.58 -1.83", "H -0.59 3.05 -0.64", "H 2.32 3.18 1.86", "H 0.97 2.19 2.41", "H 0.66 3.75 1.64", "H 3.05 0.90 0.30", "H 2.29 0.18 -2.17", "H 0.03 1.51 -2.76", "H 1.74 -0.20 2.23", "H 0.81 -1.69 2.12", "H 2.23 -1.45 1.11", "H -1.74 1.71 2.99", "H -3.04 1.61 1.79", "H -1.69 2.74 1.54"]}, "run_times": ["the ground state of a molecule in VASP, in PBEsol and then RPBE and then r²SCAN and then HSE06 (36 atoms): 503 s on 16 vCPUs (AMD EPYC).", "a core hole of a molecule in VASP, in PBEsol and then RPBE and then r²SCAN and then HSE06, 8 runs (36 atoms): 349 to 914 s each on 16 vCPUs (AMD EPYC, Intel Xeon)."]}